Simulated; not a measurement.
{"formula": "HfTi3", "space_group": "Cmcm", "property": "relaxed structure and formation energy", "method": {"name": "r²SCAN", "program": "dft", "known_error": "On alloys and other crystals with few anions or none in our tests, it missed measured formation enthalpies by 0.05 eV per atom and volumes by 1.5% on average. Its competing phases and elements may have used any of our builds. Put on one zero, their energies agreed within 0.13 meV per atom in nine of ten, but about one magnetic run in fifty ended in another state."}, "notes": ["A learned potential took the relaxation's first steps, and DFT finished it. No distortion of lower symmetry was looked for, except any that an order of spins or orbitals brings, so the crystal may be unstable against one.", "The values with spin–orbit coupling rest on a further run, with no atom moved. All the others leave it out.", "The hull is built from a list of measured and predicted phases of these elements, in the same method. Most of those were relaxed by a learned potential and then loosely by DFT, which in a few left the potential's cell as it was.", "In our tests the cohesive energies of 22 transition metals missed by 0.4 eV per atom on average, and a compound carries its elements' errors in proportion.", "The states at the Fermi level are averaged over about 0.1 eV.", "A label such as Ti1 counts that element's sites, in the structure's order.", "The formation energy is relative to hcp Hf and ω-Ti (lower in r²SCAN than its usual form)."], "values": {"formation_energy_eV_per_atom": 0.048, "energy_above_hull_meV_per_atom": 61, "cohesive_energy_eV_per_atom": 5.06, "band_gap_eV": 0.0, "states_at_fermi_level_per_eV_per_atom": 0.8, "unenhanced_sommerfeld_coefficient_mJ_per_K2_per_mol_of_atoms": 1.88, "density_g_per_cm3": 7.18, "volume_Å3_per_atom": 18.61, "magnetic_order": "none", "formation_energy_with_spin_orbit_eV_per_atom": 0.044, "band_gap_with_spin_orbit_eV": 0.0, "states_at_fermi_level_with_spin_orbit_per_eV_per_atom": 0.8, "dimensions_of_bonding": 3, "is_polar": false, "nearest_neighbours_Å": {"Ti–Ti": 2.93, "Hf–Ti": 2.95}, "neighbours": {"Hf": "10 Ti (6 at 2.95, 2 at 3.01 and 2 at 3.06 Å) and 2 Hf at 2.99 Å [anticuboctahedron]", "Ti1": "10 Ti at 2.93 to 3.02 Å and 2 Hf at 3.01 Å [anticuboctahedron]", "Ti2": "8 Ti at 2.93 to 3.05 Å and 4 Hf (3 at 2.95 and 1 at 3.06 Å) [anticuboctahedron]"}, "lowest_mixture_of_other_formulas": [{"formula": "HfTi2", "space_group": "P6/mmm", "share_of_atoms": 0.75, "formation_energy_eV_per_atom": -0.017, "structure_is_from": "OQMD"}, {"formula": "Ti", "share_of_atoms": 0.25}], "energy_above_that_mixture_meV_per_atom": 61}, "structure": {"cell": {"a": 6.021, "b": 10.411, "c": 4.751}, "sites": [["Hf", "4c", 0, 0.0872, 0.25], ["Ti", "4c", 0, 0.5852, 0.25], ["Ti", "8g", 0.2464, 0.3321, 0.25]], "relaxed_in": "r²SCAN", "before_relaxation": {"source": "a calculated one from the Open Quantum Materials Database", "space_group": "Cmcm", "cell": {"a": 6, "b": 10.389, "c": 4.745}, "sites": [["Hf", "4c", 0, 0.0875, 0.25], ["Ti", "4c", 0, 0.585, 0.25], ["Ti", "8g", 0.2459, 0.3319, 0.25]]}}, "notes_on_the_results": {"notes": ["Another structure of this formula, one from the Materials Project in space group P6_3/mmc, lies 18 meV per atom below the crystal. That structure has a formation energy of 0.031 eV per atom and 18.6 Å³ per atom, and is listed with 8 atoms in its primitive cell. On its own mesh of k-points, that structure's gap is zero in r²SCAN.", "No lower state came from starting with parallel or opposed spins."]}, "run_times": {"relaxation_and_ground_state": ["The learned potential PET-MAD, first guess at the structure, which DFT may not use (8 atoms): 12 s on 4 vCPUs (AMD EPYC).", "r²SCAN single point, 15 runs (8 atoms): from 12 s (252 k-points, light settings) to 48 s (252 k-points, spin-polarised, light settings) on 4 vCPUs (Intel Xeon), summing to 6.8 min.", "r²SCAN single point, 3 runs (8 atoms, 252 k-points, spin-polarised, light settings): 14 to 35 s each on 16 vCPUs (Intel Xeon), summing to 72 s.", "r²SCAN relaxation (8 atoms, 252 k-points, 5 steps): 9 s on 16 vCPUs (Intel Xeon).", "r²SCAN single point with band energies (8 atoms, 300 k-points, bands at 252 k-points): 14 s on 16 vCPUs (Intel Xeon).", "r²SCAN single point with density of states (8 atoms, 126 k-points, 1,008-point k-mesh for the density of states): 17 s on 4 vCPUs (Intel Xeon).", "r²SCAN+SOC single point with density of states (8 atoms, 126 k-points, 1,008-point k-mesh for the density of states): 16 s on 16 vCPUs (AMD EPYC).", "Together these used 59 vCPU-minutes."]}}